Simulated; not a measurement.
{"series": "Responses to fields and strains: Hf0.5Zr0.5O2 with 2n Al on cation sites, n Si on cation sites and n anion vacancies, in a cell of 32 formula units, stress-free", "what_changes": "the number n", "about": "These values are gathered from the members' own records, and the series may have further members that aren't given here. A pair of members is compared in the methods that have both. The methods disagree on it if two put it in opposite orders, each by more than any stated margin, and it's otherwise too close to tell if one is within that margin. Signs are counted likewise. A percentage is null where the mean size is within the margin. Agreement between methods doesn't show that they're right.", "quantities": [{"quantity": "the polar phase's mean static permittivity", "methods_and_checks": ["DFT, for one domain at 0 K, from structures that the learned potential PET-MAD proposed. Each functional has its own relaxations. Against measurements, the static permittivity of stress-free cells in r²SCAN+rVV10 had errors of −31 to +145% (8 values) in HfO2 and its alloys and −11 to +27% (6 values) in ZrO2 and its alloys."], "members": [{"member": "n = 0 (Hf16Zr16O64)", "r²SCAN+rVV10": 22.9, "r²SCAN": 23.6, "PBEsol": 24.2, "LDA": 22.7, "HSE06": 22.7}, {"member": "n = 1 (Zr15Hf14Al2SiO63)", "note": "In r²SCAN+rVV10, r²SCAN and HSE06 the polar cell lies 25 to 28% of the way from the pure phase to the tetragonal phase, so its piezoelectric constants can be far from an undistorted one's.", "r²SCAN+rVV10": 28.2, "r²SCAN": 28.5, "PBEsol": 30.0, "LDA": 28.3, "HSE06": 27.4}, {"member": "n = 2 (Hf13Zr13Al4Si2O62)", "note": "In r²SCAN+rVV10, r²SCAN and HSE06 the polar cell lies 26 to 30% of the way from the pure phase to the monoclinic phase, so its piezoelectric constants can be far from an undistorted one's.", "r²SCAN+rVV10": 24.5, "r²SCAN": 24.6, "PBEsol": 26.2, "LDA": 24.5, "HSE06": 23.9}], "agreement": {"margin": 0.3, "all methods": {"on_each_member's_sign": {"agree": 3, "disagree": 0}, "on_each_pair's_order": {"agree": 3, "disagree": 0}}, "r²SCAN against r²SCAN+rVV10": {"on_each_member's_sign": {"agree": 3, "disagree": 0}, "on_each_pair's_order": {"agree": 3, "disagree": 0}, "mean_difference": 0.367, "mean_absolute_difference_as_percent_of_the_mean_size": 1.5, "mean_absolute_difference_in_changes_between_members_as_percent_of_their_mean_size": 11.3}, "PBEsol against r²SCAN+rVV10": {"on_each_member's_sign": {"agree": 3, "disagree": 0}, "on_each_pair's_order": {"agree": 3, "disagree": 0}, "mean_difference": 1.6, "mean_absolute_difference_as_percent_of_the_mean_size": 6.3, "mean_absolute_difference_in_changes_between_members_as_percent_of_their_mean_size": 9.4}, "LDA against r²SCAN+rVV10": {"on_each_member's_sign": {"agree": 3, "disagree": 0}, "on_each_pair's_order": {"agree": 3, "disagree": 0}, "mean_difference": -0.0333, "mean_absolute_difference_as_percent_of_the_mean_size": 0.4, "mean_absolute_difference_in_changes_between_members_as_percent_of_their_mean_size": 5.7}, "HSE06 against r²SCAN+rVV10": {"on_each_member's_sign": {"agree": 3, "disagree": 0}, "on_each_pair's_order": {"agree": 3, "disagree": 0}, "mean_difference": -0.533, "mean_absolute_difference_as_percent_of_the_mean_size": 2.1, "mean_absolute_difference_in_changes_between_members_as_percent_of_their_mean_size": 11.3}}}, {"quantity": "the polar phase's e33, in C/m²", "methods_and_checks": ["DFT, for one domain at 0 K, from structures that the learned potential PET-MAD proposed. Each functional has its own relaxations. Signs are for an axis along the polarisation, as counted from the fluorite structure. This quantity wasn't checked against measurements in HfO2 or ZrO2."], "members": [{"member": "n = 0 (Hf16Zr16O64)", "r²SCAN+rVV10": -1.52, "r²SCAN": -1.37, "PBEsol": -1.44, "LDA": -1.61, "HSE06": -1.35}, {"member": "n = 1 (Zr15Hf14Al2SiO63)", "note": "In r²SCAN+rVV10, r²SCAN and HSE06 the polar cell lies 25 to 28% of the way from the pure phase to the tetragonal phase, so its piezoelectric constants can be far from an undistorted one's.", "r²SCAN+rVV10": -1.64, "r²SCAN": -1.59, "PBEsol": -1.57, "LDA": -1.46, "HSE06": -1.67}, {"member": "n = 2 (Hf13Zr13Al4Si2O62)", "note": "In r²SCAN+rVV10, r²SCAN and HSE06 the polar cell lies 26 to 30% of the way from the pure phase to the monoclinic phase, so its piezoelectric constants can be far from an undistorted one's.", "r²SCAN": -1.1, "PBEsol": -1.71, "LDA": -0.93, "HSE06": -1.18}]}, {"quantity": "the polar phase's d33 with its plane clamped, in pm/V", "methods_and_checks": ["DFT, for one domain at 0 K, from structures that the learned potential PET-MAD proposed. Each functional has its own relaxations. Signs are for an axis along the polarisation, as counted from the fluorite structure. This quantity wasn't checked against measurements in HfO2 or ZrO2."], "members": [{"member": "n = 0 (Hf16Zr16O64)", "r²SCAN+rVV10": -3.88, "r²SCAN": -3.48, "PBEsol": -3.82, "LDA": -4.16, "HSE06": -3.32}, {"member": "n = 1 (Zr15Hf14Al2SiO63)", "note": "In r²SCAN+rVV10, r²SCAN and HSE06 the polar cell lies 25 to 28% of the way from the pure phase to the tetragonal phase, so its piezoelectric constants can be far from an undistorted one's. The polar phase's softest strain has a modulus of 30 GPa in r²SCAN+rVV10, 29 GPa in r²SCAN, 20 GPa in PBEsol, 34 GPa in LDA and 23 GPa in HSE06, so the constants d that involve it are uncertain.", "r²SCAN+rVV10": -4.53, "r²SCAN": -4.0, "PBEsol": -5.26, "LDA": -4.13, "HSE06": -4.1}, {"member": "n = 2 (Hf13Zr13Al4Si2O62)", "note": "In r²SCAN+rVV10, r²SCAN and HSE06 the polar cell lies 26 to 30% of the way from the pure phase to the monoclinic phase, so its piezoelectric constants can be far from an undistorted one's. The polar phase's softest strain has a modulus of 11 GPa in r²SCAN+rVV10, 10 GPa in r²SCAN, 12 GPa in PBEsol, 32 GPa in LDA and 19 GPa in HSE06, so the constants d that involve it are uncertain.", "r²SCAN": -3.69, "PBEsol": -6.44, "LDA": -2.74, "HSE06": -3.56}]}, {"quantity": "the tetragonal phase's mean static permittivity", "methods_and_checks": ["DFT, for one domain at 0 K, from structures that the learned potential PET-MAD proposed. Each functional has its own relaxations. Against measurements, the static permittivity of stress-free cells in r²SCAN+rVV10 had errors of −31 to +145% (8 values) in HfO2 and its alloys and −11 to +27% (6 values) in ZrO2 and its alloys."], "members": [{"member": "n = 0 (Hf16Zr16O64)", "r²SCAN+rVV10": 60.2, "r²SCAN": 77.3, "PBEsol": 63.4, "LDA": 46.2, "HSE06": 62.9}, {"member": "n = 1 (Zr15Hf14Al2SiO63)", "note": "In every method the tetragonal cell has distorted with the cell's own period, and only 35 to 43% of the Hf and Zr that could have eight bonds keep them. That can halve its permittivity.", "r²SCAN+rVV10": 30.6, "r²SCAN": 31.4, "PBEsol": 33.0, "LDA": 29.7, "HSE06": 31.7}, {"member": "n = 2 (Hf13Zr13Al4Si2O62)", "note": "In every method the tetragonal cell has distorted with the cell's own period, and only 41 to 56% of the Hf and Zr that could have eight bonds keep them. That can halve its permittivity. The tetragonal phase's ions don't respond linearly to fields of ±1 MV/cm in r²SCAN+rVV10, so its linear values may hold only for much smaller ones.", "r²SCAN+rVV10": 26.5, "r²SCAN": 24.5, "PBEsol": 28.5, "LDA": 28.1, "HSE06": 23.7}], "agreement": {"margin": 0.5, "all methods": {"on_each_member's_sign": {"agree": 3, "disagree": 0}, "on_each_pair's_order": {"agree": 3, "disagree": 0}}, "r²SCAN against r²SCAN+rVV10": {"on_each_member's_sign": {"agree": 3, "disagree": 0}, "on_each_pair's_order": {"agree": 3, "disagree": 0}, "mean_difference": 5.3, "mean_absolute_difference_as_percent_of_the_mean_size": 17.0, "mean_absolute_difference_in_changes_between_members_as_percent_of_their_mean_size": 56.7}, "PBEsol against r²SCAN+rVV10": {"on_each_member's_sign": {"agree": 3, "disagree": 0}, "on_each_pair's_order": {"agree": 3, "disagree": 0}, "mean_difference": 2.53, "mean_absolute_difference_as_percent_of_the_mean_size": 6.5, "mean_absolute_difference_in_changes_between_members_as_percent_of_their_mean_size": 3.6}, "LDA against r²SCAN+rVV10": {"on_each_member's_sign": {"agree": 3, "disagree": 0}, "on_each_pair's_order": {"agree": 3, "disagree": 0}, "mean_difference": -4.43, "mean_absolute_difference_as_percent_of_the_mean_size": 14.1, "mean_absolute_difference_in_changes_between_members_as_percent_of_their_mean_size": 46.3}, "HSE06 against r²SCAN+rVV10": {"on_each_member's_sign": {"agree": 3, "disagree": 0}, "on_each_pair's_order": {"agree": 3, "disagree": 0}, "mean_difference": 0.333, "mean_absolute_difference_as_percent_of_the_mean_size": 5.6, "mean_absolute_difference_in_changes_between_members_as_percent_of_their_mean_size": 16.3}}}, {"quantity": "the monoclinic phase's mean static permittivity", "methods_and_checks": ["DFT, for one domain at 0 K, from structures that the learned potential PET-MAD proposed. Each functional has its own relaxations. Against measurements, the static permittivity of stress-free cells in r²SCAN+rVV10 had errors of −31 to +145% (8 values) in HfO2 and its alloys and −11 to +27% (6 values) in ZrO2 and its alloys."], "members": [{"member": "n = 0 (Hf16Zr16O64)", "r²SCAN+rVV10": 18.5, "r²SCAN": 18.8, "PBEsol": 19.4, "LDA": 18.5, "HSE06": 18.1}, {"member": "n = 1 (Zr15Hf14Al2SiO63)", "r²SCAN+rVV10": 17.9, "r²SCAN": 18.2, "PBEsol": 19.3, "LDA": 18.0, "HSE06": 17.6}, {"member": "n = 2 (Hf13Zr13Al4Si2O62)", "r²SCAN+rVV10": 17.5, "r²SCAN": 17.5, "PBEsol": 18.1, "LDA": 17.3, "HSE06": 16.9}], "agreement": {"margin": 0.2, "all methods": {"on_each_member's_sign": {"agree": 3, "disagree": 0}, "on_each_pair's_order": {"agree": 2, "disagree": 0, "too_close_to_tell": 1}}, "r²SCAN against r²SCAN+rVV10": {"on_each_member's_sign": {"agree": 3, "disagree": 0}, "on_each_pair's_order": {"agree": 3, "disagree": 0}, "mean_difference": 0.2, "mean_absolute_difference_as_percent_of_the_mean_size": 1.1, "mean_absolute_difference_in_changes_between_members_as_percent_of_their_mean_size": 30.0}, "PBEsol against r²SCAN+rVV10": {"on_each_member's_sign": {"agree": 3, "disagree": 0}, "on_each_pair's_order": {"agree": 2, "disagree": 0, "too_close_to_tell": 1}, "mean_difference": 0.967, "mean_absolute_difference_as_percent_of_the_mean_size": 5.4, "mean_absolute_difference_in_changes_between_members_as_percent_of_their_mean_size": 80.0}, "LDA against r²SCAN+rVV10": {"on_each_member's_sign": {"agree": 3, "disagree": 0}, "on_each_pair's_order": {"agree": 3, "disagree": 0}, "mean_difference": -0.0333, "mean_absolute_difference_as_percent_of_the_mean_size": 0.6, "mean_absolute_difference_in_changes_between_members_as_percent_of_their_mean_size": 30.0}, "HSE06 against r²SCAN+rVV10": {"on_each_member's_sign": {"agree": 3, "disagree": 0}, "on_each_pair's_order": {"agree": 3, "disagree": 0}, "mean_difference": -0.433, "mean_absolute_difference_as_percent_of_the_mean_size": 2.4, "mean_absolute_difference_in_changes_between_members_as_percent_of_their_mean_size": 30.0}}}]}